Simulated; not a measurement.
{"formula": "Sc4NiPd2Ag", "space_group": "R-3m", "property": "electric field gradients and quadrupole couplings", "method": {"name": "r²SCAN", "program": "our DFT code", "known_error": "In our tests on 74 crystals, 83 quadrupole couplings of various elements lay typically 10% from the measured ones, and within 25% four times in five, though small ones can be far off."}, "notes": ["The gradients are for atoms at rest. Vzz is the tensor's principal value of largest size. A coupling is the size of eQVzz/h, for the isotope's tabulated quadrupole moment Q (Stone, IAEA, INDC(NDS)-0833, 2021). A site's number counts its element's sites in the structure's order.", "The gradient at Pd is what is left of large parts that cancel. In our repeats of gradients over 0.3 × 10²¹ V/m² that passed our other checks, our DFT code's and VASP's sizes differed by over a quarter at 3 of 36 sites of Pd and 12 of 55 of Pt.", "The gradient at Ni is less sure than the known error says. In our repeats of gradients over 0.3 × 10²¹ V/m² that passed our other checks, our DFT code's and VASP's sizes differed by over a quarter at 17 of 48 sites of Ni and 12 of 44 of Ir, against 4% of all others."], "caution": "Some of these results are doubtful; see the notes after them.", "structure": {"cell": {"a": 4.656, "c": 22.798}, "sites": [["Sc", "6c", 0, 0, 0.1194], ["Sc", "6c", 0, 0, 0.3704], ["Ni", "3a", 0, 0, 0], ["Pd", "6c", 0, 0, 0.2493], ["Ag", "3b", 0, 0, 0.5]], "relaxed_in": "r²SCAN", "starting_structure": "a calculated one from the Alexandria database"}, "values": {"sites": {"Sc1": {"Vzz_1e21_V_per_m2": -0.14, "asymmetry": 0.0, "Vzz_axis": "along c (along its bonds to Ni and Pd)", "isotope": "45Sc", "quadrupole_coupling_size_MHz": 0.762, "highest_NQR_line_MHz": 0.163}, "Sc2": {"Vzz_1e21_V_per_m2": 0.21, "asymmetry": 0.0, "Vzz_axis": "along c (along its bonds to Ag and Pd)", "isotope": "45Sc", "quadrupole_coupling_size_MHz": 1.1, "highest_NQR_line_MHz": 0.236}, "Ni": {"Vzz_1e21_V_per_m2": 1.47, "asymmetry": 0.0, "isotope": "61Ni", "quadrupole_coupling_size_MHz": 5.76, "highest_NQR_line_MHz": 2.88}, "Pd": {"Vzz_1e21_V_per_m2": -0.24, "asymmetry": 0.0, "isotope": "105Pd", "quadrupole_coupling_size_MHz": 3.86, "highest_NQR_line_MHz": 1.16}, "Ag": {"Vzz_1e21_V_per_m2": -1.56, "asymmetry": 0.0}}}, "ground_state": {"method": "r²SCAN", "program": "our DFT code", "energy_above_hull_meV_per_atom": 15, "magnetic_order": "none"}, "notes_on_the_results": {"notes": ["At Ni, Pd and Ag, a coarser mesh of k-points may change the gradient by up to a quarter, or by 0.04 × 10²¹ V/m² where it is small."]}, "run_times": {"this_property": ["Our DFT code, r²SCAN single point with electric field gradients (8 atoms, 2,916 k-points): 19 s on 16 vCPUs (AMD EPYC).", "Our DFT code, r²SCAN single point with electric field gradients (8 atoms, 1,372 k-points): 25 s on 4 vCPUs (AMD EPYC).", "Together these used 6.7 vCPU-minutes."]}}